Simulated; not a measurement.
{"formula": "CaPd4Si4", "space_group": "P4_2/nmc", "property": "orbital make-up of the electronic states", "method": {"name": "r²SCAN, with Löwdin's projections of the states", "program": "our DFT code", "known_error": "In our tests on 61 crystals, our DFT code and VASP agreed within 0.05 eV on a centre and 1 point on a share nine times in ten, but another choice of orbitals often changes a share by 10 to 60% of itself, and typically moves a centre by 0.1 eV, or by 0.3 for an early metal's d and 0.7 for a metal's p."}, "notes": ["Our DFT code projects the states on free atoms' orbitals, made orthogonal by Löwdin's method, and our own script averages over energy, so counts and shares are approximate.", "A shell's centre is the mean energy of the middle 80% of its filled states, over all its element's atoms, and its marks are the means around their 10% and 90% points. Its count includes its share of the bonds, so a formally empty shell has one too.", "Energies are from the Fermi level, and states are counted down to −12 eV, or −17 for Si 3p. A shell may have gaps between its marks, so its centre is a mean and needn't be a level. Weight in a distant band can pull a mark far out, and the centre too.", "Densities of states are of both spins, and are converged to about 5%, except beside narrow peaks and in dips. Those at the Fermi level are averaged over about 0.1 eV, so beside a steep edge they take in its tail.", "The rest of the states lies in shells that aren't named, such as most elements' outer s, or in no orbital, as between the atoms. Most metals' empty p shells aren't projected on, so their neighbours' counts and shares take in part of that weight.", "The empty d shell of Ca is projected on for the shares, and not for the counts.", "The d shell of Ca is wide enough to take in part of the neighbours' states, so its weight at the Fermi level can be too high."], "values": {"filled_shells": {"Pd 4d": {"electrons_per_atom": 9.3, "centre_eV": -4.29, "lower_mark_eV": -6.3, "upper_mark_eV": -2.3}, "Si 3p": {"electrons_per_atom": 3.0, "centre_eV": -4.16, "lower_mark_eV": -7.6, "upper_mark_eV": -0.8}}, "states_at_the_fermi_level_per_eV_per_atom": 0.3, "mean_states_per_eV_per_atom_in_ranges_from_the_fermi_level": {"−1.5 to 0 eV": 0.39, "−0.3 to 0 eV": 0.26, "0 to 0.3 eV": 0.32, "0 to 1.5 eV": 0.33}, "shares_at_the_fermi_level_percent": {"Si 3p": 45, "Pd 4d": 29, "Ca 3d": 10, "the rest": 16}, "states_at_the_fermi_level_per_eV_per_atom_of_its_element": {"Ca 3d": 0.28, "Pd 4d": 0.2, "Si 3p": 0.31}}, "structure": {"origin_choice": 2, "cell": {"a": 5.976, "c": 8.306}, "sites": [["Ca", "2a", 0.75, 0.25, 0.75], ["Pd", "8g", 0.25, 0.0145, 0.6292], ["Si", "8g", 0.25, 0.0543, 0.9231]], "relaxed_in": "r²SCAN", "starting_structure": "a calculated one from the Alexandria database"}, "ground_state": {"method": "r²SCAN", "program": "our DFT code", "energy_above_hull_meV_per_atom": 94, "magnetic_order": "none"}, "notes_on_the_results": {"notes": ["Within 1.5 eV of the Fermi level the density of states, per eV and atom and averaged over about 0.1 eV, is highest (0.54) at −1.10 eV. Within 1.5 eV of the Fermi level it is lowest (0.21) at +0.65 eV."]}, "run_times": {"this_property": ["Our DFT code, r²SCAN single point with density of states, 2 runs (18 atoms, 180 k-points, 968-point k-mesh for the density of states): 34 to 38 s each on 16 vCPUs (Intel Xeon).", "Of these, the runs added for the analysis of the shells (methods run: r²SCAN) used 10 vCPU-minutes.", "Of these, the runs added for the analysis of the Fermi level (methods run: r²SCAN) used 9.1 vCPU-minutes.", "A calculation may also rest on runs that weren't added for it."]}}